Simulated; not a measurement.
{"fragment": "CH3C(C)C(C)CHCHCC", "formula": "C9H5", "face": "Ru(0001)", "about": "Part of a network of reactions for the thermal atomic layer deposition of Ru on itself. The slab was cut from the crystal at rev-vdW-DF2's lattice (a = 2.711, c = 4.276 Å), and is 6.4 Å thick, with its lowest 50% of atoms held. In rev-vdW-DF2's tests of this slab with Cl, CO and an adatom, a finer k-mesh than the energies' moved an energy of adsorption by up to 0.01 eV (0.5%), a wider cell (where the site was the same) by 0.01 eV (0.6%), and more held layers by 0.07 eV (3.3%), where the percentages are of those energies' mean size.", "method": "Plane-wave PAW DFT. rev-vdW-DF2 made the structures and vibrations, from starts that learned potentials proposed, and r²SCAN+rVV10, optB88-vdW and RPBE are single points on those structures. optB88-vdW is close kin to rev-vdW-DF2, so their agreement shows little, and RPBE has no dispersion, so it binds large fragments too weakly. A star marks what is adsorbed. Each fragment is alone in its cell on a clean face, where a film that grows is crowded and rough. Energies are electronic, with no zero-point energy unless they say so. The slab is Ru64, with its lowest 32 atoms held, in a cell of 1.02 nm² by 25 Å, with a dipole correction. Its k-mesh is 2×2 shifted for structures and 3×3 shifted for energies, which are extrapolated from a Gaussian smearing of 0.2 eV. Each energy had a search for lower electronic states. rev-vdW-DF2's also tested for a magnet, and the other methods have spin only where it found one. Free molecules and solids were relaxed in rev-vdW-DF2 too, in cells and meshes of their own, and each method has one cutoff for them and the slab. Atoms count as bonded within 1.22 times the sum of their covalent radii plus 0.1 Å, and hollows of different stacking aren't told apart. Wavenumbers are with the slab held still, so by the reduced mass the stretch of a bond to one of its atoms is too low, by up to about half where that atom is much the lighter.", "search": "The learned potential PET-MAD relaxed 112 starts, which were made by docking it at random sites. It then tried 96 changes to the lowest. Another learned potential relaxed 144 more starts. DFT relaxed 5 of the proposed structures.", "known_errors": ["Against 9 binding energies of H, O and small molecules on Ru, Rh and Ir, derived from measurements, the mean absolute error was 0.33 eV (29% of the mean size) in rev-vdW-DF2, 0.49 (43%) in r²SCAN+rVV10, 0.33 (29%) in optB88-vdW and 0.29 (25%) in RPBE. In rev-vdW-DF2, all of them were too strong. RPBE's error is mostly that of NH₃ and two alkanes, which it binds too weakly or not at all. In rev-vdW-DF2, 7 differences between them of over 0.2 eV (0.61 on average) were 25% off, and 100% had the right sign. So rev-vdW-DF2 missed our pass mark (0.2 eV and 25%, with differences under 50% off and 85% right in sign). Trends between faces are barely tested. No measured case had a halogen, a precursor or a large ligand, or was on Mo or a compound.", "A random 75 early fragments were searched again, about three times as hard and from another seed. In rev-vdW-DF2 that found a state over 0.1 eV lower (3% of a mean formation energy) in 6 of them, by at most 0.8 eV. The larger ones among them had had about 50 to 65 starts on PET-MAD, where later ones have 112."], "first_starts_that_became_something_else_on_PET-MAD": {"cyclo[C(C(C)(CH3))CCCCHCH]*": 5, "cyclo[C(C)C(CH3)CC(C)CHCH]*": 3, "cyclo[C(C)C(CH3)CCCCHCH]*": 2, "cyclo[C(C(C)(CH3))CC(C)CHCH]*": 2, "others": 6}, "formation_energy_eV": {"reaction": "9 CH4(g) → CH3C(C)C(C)CHCHCC* + 15.5 H2(g)", "rev-vdW-DF2": 8.7, "r²SCAN+rVV10": 9.8, "optB88-vdW": 8.91, "RPBE": 11.65, "range": "2.95 eV, 30% of their mean size (1.10 eV without RPBE)", "signs": "agree"}, "in_rev-vdW-DF2": {"bonded": "C to 3 Ru (×3); C to 2 Ru; C to 1 Ru (×2)", "bonds_to_the_slab_Å": {"C1–Ru(s)": [1.93, 2.18, 2.21], "C2–Ru(s)": [2.22, 2.26], "C7–Ru(s)": [2.35], "C8–Ru(s)": [2.0, 2.02, 2.06], "C9–Ru(s)": [2.37], "C10–Ru(s)": [2.0, 2.02, 2.09]}, "own_bonds_Å": {"C1–C2": 1.35, "C2–C3": 1.44, "C3–C5": 1.35, "C5–C7": 1.46, "C7–C8": 1.45, "C7–C9": 1.49, "C9–C10": 1.42, "C9–C11": 1.5}, "bader_charge_e": -1.62, "bader_charges_e": {"C1": -0.46, "C2": -0.29, "C3": 0.04, "C5": -0.0, "C7": -0.06, "C8": -0.48, "C9": -0.05, "C10": -0.49, "C11": 0.03}, "work_function_eV": {"clean": 5.3, "with_it": 4.55}, "d_band_centre_of_the_bonded_atoms_when_clean_eV": -1.46, "largest_move_of_a_slab_atom_Å": 0.12, "wavenumbers_cm-1": "112 122 184 219 228 257 268 290 293 318 348 383 470 474 499 546 568 585 602 708 752 827 913 958 964 995 1037 1163 1198 1247 1321 1349 1360 1419 1428 1512 1562 2910 2980 3021 3040 3059", "poses_and_their_eV_above_it_on_the_structures_mesh": [["C to 3 Ru (×3); C to 2 Ru; C to 1 Ru (×2)", 0.0], ["C to 3 Ru (×3); C to 2 Ru; C to 1 Ru (×2)", 0.02], ["C to 3 Ru (×4); C to 1 Ru (×4)", 0.04], ["C to 3 Ru (×3); C to 1 Ru (×3)", 0.13], ["C to 3 Ru (×3); C to 1 Ru", 0.2]], "structure_Å": "C1 0.00 0.00 1.42; C2 1.13 -0.61 1.83; C3 1.74 -0.93 3.10; H4 1.22 -0.53 3.97; C5 2.88 -1.62 3.27; H6 3.30 -1.68 4.28; C7 3.61 -2.32 2.22; C8 3.02 -3.27 1.31; C9 5.10 -2.36 2.23; C10 5.64 -3.30 1.30; C11 5.89 -1.72 3.33; H12 5.71 -2.25 4.29; H13 6.97 -1.77 3.11; H14 5.61 -0.66 3.47; Ru(s) 0.22 -1.70 0.08; Ru(s) -1.17 0.69 0.06; Ru(s) 1.62 0.65 0.07; Ru(s) 2.96 -1.63 0.07; Ru(s) 1.57 -4.03 0.12; Ru(s) 4.30 -4.12 0.03; Ru(s) 5.64 -1.63 0.04; Ru(s) 7.05 -4.05 0.10"}, "run_times": ["a search for a fragment's poses with the learned potential PET-MAD (78 atoms): 957 s on 16 vCPUs (AMD EPYC).", "relaxations with a learned potential, and not DFT (78 atoms): 19 s on one shared H100.", "rev-vdW-DF2 relaxation of a slab, 6 runs (64 to 78 atoms): 29 to 181 s each on 16 vCPUs (AMD EPYC).", "rev-vdW-DF2 single point on a slab, with a search for lower electronic states, 3 runs (64 to 78 atoms): 18 to 448 s each on 16 vCPUs (AMD EPYC).", "r²SCAN+rVV10 single point on a slab, with a search for lower electronic states, 2 runs (64 to 78 atoms): 115 to 242 s each on 16 vCPUs (AMD EPYC).", "optB88-vdW single point on a slab, with a search for lower electronic states, 2 runs (64 to 78 atoms): 35 to 96 s each on 16 vCPUs (AMD EPYC).", "RPBE single point on a slab, with a search for lower electronic states, 2 runs (64 to 78 atoms): 31 to 61 s each on 16 vCPUs (AMD EPYC).", "rev-vdW-DF2 force constants of an adsorbate by finite differences in the DFT code, 3 runs (78 atoms): 469 to 737 s each on 16 vCPUs (AMD EPYC)."]}